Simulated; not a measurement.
{"formula": "Ba2AuBi", "space_group": "P4/mmm", "property": "band gap", "method": {"name": "HSE06, without phonons or spin–orbit coupling, but for the values that name the coupling", "program": "dft", "known_error": "In our tests HSE06 closed several narrow gaps, of up to 0.3 eV, and an optical one of 0.75 eV. A zero can also be false where the real crystal has a lower symmetry."}, "caution": "The crystal's structure or ground state is in some doubt; see the notes after the results.", "structure": {"cell": {"a": 5.821, "c": 4.202}, "sites": [["Ba", "2e", 0, 0.5, 0.5], ["Au", "1a", 0, 0, 0], ["Bi", "1c", 0.5, 0.5, 0]], "relaxed_in": "r²SCAN+rVV10", "starting_structure": "a calculated one from the Open Quantum Materials Database"}, "values": {"band_gap_eV": 0.0, "band_gap_with_spin_orbit_eV": 0.0}, "ground_state": {"method": "r²SCAN+rVV10", "program": "dft", "energy_above_hull_meV_per_atom": 117, "band_gap_eV": 0.0, "band_gap_with_spin_orbit_eV": 0.0, "magnetic_order": "none"}, "notes_on_the_results": {"notes": ["When HSE06 is made self-consistent with spin–orbit coupling, there is still no gap.", "The remaining notes are on the crystal's structure and ground state.", "Another structure of this formula, one from the Materials Project in space group Fm-3m, lies 93 meV per atom below the crystal."]}, "run_times": {"this_property": ["HSE06 single point with band energies (4 atoms, 175 k-points, bands at 4 k-points): 9 s on 16 vCPUs (AMD EPYC).", "r²SCAN+SOC single point with band energies (4 atoms, 180 k-points, with a search for the band edges over many further k-points): 8 s on 16 vCPUs (Intel Xeon).", "HSE06+SOC single point with band energies (4 atoms, 175 k-points, bands at 1 k-point): 2.1 min on 16 vCPUs (Intel Xeon).", "r²SCAN single point, 2 runs (4 atoms): 6 s (72 k-points) and 25 s (1,408 k-points) on 4 vCPUs (Intel Xeon).", "r²SCAN single point with band energies (4 atoms, 300 k-points, bands at 163 k-points): 16 s on 4 vCPUs (Intel Xeon).", "Together these used 42 vCPU-minutes."]}}